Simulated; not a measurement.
{"formula": "C4H11BBrF4N", "space_group": "P2_1/m", "property": "effective masses", "method": {"name": "r²SCAN+rVV10 without spin–orbit coupling or phonons, as the bare bands' conductivity masses, averaged over each edge's carriers at 300 K", "program": "The DFT code and BoltzTraP2 26.3.1"}, "notes": ["A carrier's mass is the harmonic mean over directions.", "The distance to the next band is the least at one k-point, among the states within 0.1 eV of the edge.", "Values are capped at 50 mₑ. A heavier mass is only rough, and the interpolation's noise can make it far too light.", "Coordinates of k are in the reciprocal axes of the conventional cell.", "The remaining notes are on the crystal's structure and ground state.", "In a crystal of molecules, the gap in r²SCAN+rVV10 was typically 35 to 45% narrower than by G₀W₀ in our tests."], "structure": {"cell": {"a": 5.802, "b": 7.572, "c": 9.292, "beta": 104.76}, "sites": [["C", "2e", 0.1435, 0.25, 0.3866], ["C", "2e", 0.2171, 0.25, 0.1435], ["C", "4f", 0.1272, 0.5881, 0.8198], ["H", "2e", 0.134, 0.25, 0.0248], ["H", "4f", 0.0127, 0.0273, 0.7945], ["H", "4f", 0.2105, 0.5971, 0.9384], ["H", "4f", 0.2505, 0.1308, 0.4127], ["H", "4f", 0.2604, 0.5837, 0.7564], ["H", "4f", 0.3238, 0.1316, 0.176], ["B", "2e", 0.5525, 0.25, 0.7586], ["N", "2e", 0.0223, 0.25, 0.2234], ["Br", "2e", 0.9193, 0.25, 0.5088], ["F", "2e", 0.4078, 0.25, 0.8578], ["F", "2e", 0.7936, 0.25, 0.8415], ["F", "4f", 0.4883, 0.5986, 0.3311]], "relaxed_in": "r²SCAN+rVV10", "starting_structure": "a measured one from the Crystallography Open Database"}, "values": {"electron_mass_mₑ": 3.8, "electron_masses_by_direction_mₑ": {"at 3° from a": 2.1, "along b": 4.0, "at 3° from the normal to the ab plane": 17}, "electron_density_of_states_mass_mₑ": 4.3, "effective_density_of_conduction_states_at_300_K_per_cm3": 2.2e+20, "conduction_bottom_at": "zone-boundary point k = (0.5, 0, −0.5)", "distance_to_the_next_conduction_band_eV": 0.05, "hole_mass_mₑ": 3.4, "hole_masses_by_direction_mₑ": {"along b": 1.2, "along a": "over 50", "normal to the ab plane": "over 50"}, "hole_density_of_states_mass_mₑ": 8.4, "effective_density_of_valence_states_at_300_K_per_cm3": 6.1e+20, "valence_top_at": "Γ", "distance_to_the_next_valence_band_eV": 0.39}, "ground_state": {"method": "r²SCAN+rVV10", "program": "dft", "energy_above_hull_meV_per_atom": 107, "magnetic_order": "none"}, "notes_on_the_results": {"notes": ["Holes, whose edge lies at Γ: 1.16 mₑ along b, 95 along a and 2700 normal to the ab plane, with a harmonic mean of 3.44. Their density-of-states mass, with all bands and valleys, is 8.38 mₑ. At the edge's own wavevector, the next band lies 0.57 eV lower. Among the states within 0.1 eV of the edge, that vertical distance falls to about 0.39 eV.", "The remaining notes are on the crystal's structure and ground state.", "Its volume ends 6% smaller than in the measured structure from which it began. The calculation leaves out thermal and zero-point expansion."], "on_the_method": {"known_error": "We have no test on crystals of molecules or on bands as narrow as its electrons' and holes', whose masses depend strongly on the functional, and whose real carriers often hop as small polarons."}}, "run_times": {"this_property": ["r²SCAN+rVV10 single point with band energies, 5 runs (44 atoms, 24 k-points): from 5 s (bands at 1 k-point) to 57 s (bands at 320 k-points) on 16 vCPUs, summing to 1.9 min.", "BoltzTraP2, band interpolation and Boltzmann transport (44 atoms, 4 bands, 303 irreducible k-points): 4 s on 4 vCPUs (AMD EPYC).", "Together these used 31 vCPU-minutes."]}}